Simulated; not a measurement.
{"formula": "Sc2ZrAu6", "space_group": "C2/m", "property": "optical response and colour of a metal", "method": {"name": "r²SCAN", "program": "dft", "known_error": "In our tests on 21 metals, its reflectance near 633 nm missed the measured one by 4 percentage points in the median, but by 19 to 28 in copper, TiN and AuAl₂, and in an earlier test by 38 in VN."}, "notes": ["The spectrum is that of independent particles, without local fields or spin–orbit coupling. The free electrons' damping isn't calculated, but taken as 0.1 eV. The transitions between bands are smeared by 0.1 eV, and their lifetimes, which would smooth peaks and dips, are left out.", "A reflectance is a flat surface's at normal incidence, and the colour is that of its mirror reflection in daylight. They and ε are means over polarisations. The film is free-standing and has that mean ε, and the sunlight is AM1.5G. The sphere is far smaller than the wavelength, and a value for a range is a mean over photon energy.", "r²SCAN puts the filled d bands of Au too high, so any transitions from them begin too low, in a true metal by some tenths of an eV.", "The lowest plasmon is taken as the first energy at which ε₁ rises through zero with an ε₂ under 2, or under 5 if that zero is sharp. The strongest peak of energy loss can lie far higher. Over 8 eV ε₁ often grazes zero, so the plasmon can be many eV wide, and another zero could have counted. Its energy hasn't been tested against measurement."], "values": {"unscreened_plasma_energy_of_free_electrons_eV": 2.96, "least_unscreened_plasma_energy_over_polarisations_eV": 2.44, "polarisation_of_plasmon_and_onset": "in the direction in which the crystal conducts best", "lowest_plasmon_eV": 11.45, "interband_onset_eV": null, "reflectance_percent": {"450 nm": 46, "550 nm": 48, "633 nm": 49, "650 nm": 49}, "permittivity_at_633_nm": {"ε1": 3.2, "ε2": 17}, "interband_ε2": {"0.5 eV": 88, "0.75 eV": 47, "1 eV": 28, "1.25 eV": 18, "1.5 eV": 18, "2 eV": 17, "3 eV": 12, "5 eV": 13}, "colour_CIELAB": {"L*": 75, "a*": 1, "b*": 2, "C*": 2}, "sunlight_absorbed_by_an_opaque_piece_percent": 47, "daylight_through_a_10_nm_film_percent": 29, "width_of_hyperbolic_range_eV": 0.0, "absorption_of_a_small_sphere_in_water_um2_per_um3": {"400 to 700 nm": 16, "700 to 1350 nm": 6.2}, "mean_interband_ε2_from_800_to_2500_nm": 35}, "structure": {"cell": {"a": 5.007, "b": 15.403, "c": 5.021, "beta": 119.66}, "sites": [["Sc", "4g", 0, 0.166, 0], ["Zr", "2c", 0, 0, 0.5], ["Au", "4i", 0.3291, 0, 0.1683], ["Au", "8j", 0.1693, 0.3343, 0.3333]], "relaxed_in": "r²SCAN", "starting_structure": "a calculated one from the Alexandria database"}, "ground_state": {"method": "r²SCAN", "program": "dft", "energy_above_hull_meV_per_atom": 92, "magnetic_order": "none"}, "notes_on_the_results": {"notes": ["The free electrons' plasma energy is 2.96 eV (3.3 nearly perpendicular to the bc plane, 3.1 along b and 2.4 at 7° from c). The plasmon is given for light polarised in the direction in which the crystal conducts best. That polarisation's ε₁ first rises through zero at 1.29 eV, but with an ε₂ of 18 that is too damped to count as a plasmon. The lowest zero that is sharp, or has little loss, is the plasmon at 11.45 eV.", "Up to 8 eV, the mean ε₂ of the transitions between bands has a local peak of 14 at 5.4 eV. For light polarised in the direction in which the crystal conducts best, the ε₂ of the transitions between bands is already over 1 at 0.3 eV, the lowest energy that is looked at, so no onset is given. A clear window, in which it stays under 1 just above the plasmon, is looked for only where the plasmon lies under 5 eV.", "At 633 nm, by axis, ε is −2.7 + 18i along b, 2.6 + 16i at 49° from a and 9.5 + 17i at 19° from c. Depending on the polarisation, the reflectance runs from 46 to 55%, a contrast of 9 points.", "The absorption of a small sphere of it in water has no strong, clear peak between 0.5 and 5 eV, but rises to 36 μm² per μm³ by 5 eV. The sphere's plasmon needs ε₁ near −3.5 and a small ε₂.", "From 1.17 eV to 3.07 eV, ε₁ is negative for one polarisation and positive for another, and that is the widest of several such stretches. But to count as hyperbolic it has to be larger in size than ε₂ in both, and no such range is 0.05 eV wide. Within that stretch it comes nearest at 1.27 eV, where ε is −11 + 25i along b and 4.8 + 11i at 11° from c."]}, "run_times": {"this_property": ["r²SCAN single point with independent-particle optics (9 atoms, 375 k-points, 140 bands, k·p interpolation between the k-points): 3.4 min on 4 vCPUs (Intel Xeon)."]}}